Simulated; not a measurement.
{"formula": "Al2SbSe4", "space_group": "P4/nnc", "property": "refractive index and optical absorption", "method": {"name": "r²SCAN+rVV10 by independent particles, moved to HSE06's gap, without excitons, local fields, phonons or spin–orbit coupling", "program": "dft", "known_error": "In our tests on 54 crystals with direct gaps over 1.2 eV, it missed the refractive index measured below the gap by 3% on average, while Abbe numbers were about a quarter too high, and absorption near the edge was often only half the measured."}, "notes": ["If p, d or f levels of Sb form a band edge, spin–orbit coupling mixes them, which can brighten a weak or forbidden transition, though not one that parity forbids.", "The onsets share the error of HSE06's gap. In our tests on 150 semiconductors to which it gave 1 to 4 eV, HSE06 missed the measured gap by 0.3 eV on average, and was up to about 1 eV too narrow in ionic ones.", "Coordinates of k are in the reciprocal axes of the conventional cell.", "The remaining notes are on the crystal's structure and ground state.", "The gap in r²SCAN+rVV10 is typically 20 to 30% too narrow, by our tests.", "With spin–orbit coupling a gap in r²SCAN+rVV10 is usually too narrow, so it needn't be nearer the real one than the gap without."], "caution": "Some of these results are doubtful; see the notes after them.", "structure": {"origin_choice": 2, "cell": {"a": 7.705, "c": 12.437}, "sites": [["Al", "4c", 0.25, 0.75, 0.75], ["Al", "4d", 0.25, 0.75, 0], ["Sb", "4e", 0.25, 0.25, 0.1278], ["Se", "16k", 0.0853, 0.5787, 0.6258]], "relaxed_in": "r²SCAN+rVV10", "starting_structure": "a guess, made by putting other elements into another crystal's structure, and relaxing or resizing it with learned potentials"}, "values": {"refractive_index_at_long_wavelengths": 2.79, "electronic_permittivity": 7.8, "refractive_index_at_589_nm": 3.13, "refractive_index_at_589_nm_by_polarisation": {"across c": 3.28, "along c": 2.81}, "birefringence_at_long_wavelengths": 0.298, "birefringence_at_589_nm": 0.465, "abbe_number": 5.3, "onset_of_direct_absorption_at_1_per_μm_eV": 2.76, "onset_above_band_gap_eV": 0.07, "onset_of_direct_absorption_at_10_per_μm_eV": 2.84, "direct_absorption_at_589_nm_per_μm": 0, "efficiency_of_an_ideal_solar_cell_0.5_μm_thick_by_direct_absorption_percent": 7.5}, "ground_state": {"method": "r²SCAN+rVV10", "program": "dft", "energy_above_hull_meV_per_atom": 0, "magnetic_order": "none"}, "notes_on_the_results": {"notes": ["Every transition is moved up by 0.38 eV, which makes the least direct gap 2.76 eV, as in HSE06. The band gap in HSE06 is 2.70 eV, and without phonons nothing is absorbed between the two.", "The transition across r²SCAN+rVV10's least direct gap, at a point near k = (0.24, 0, 0.35), is weak: its Kane energy 2|p|²/m is 0.40 eV, as a mean over polarisations (0.60 across c and 0.00 along c). The first transition at that point whose mean Kane energy is 1 eV or more lies 0.43 eV higher. But absorption is strong just above that gap, so the transition across the least direct gap doesn't describe the edge.", "The polarisations' onsets lie close together: their spread, from where one reaches 1 per μm to where all do, is 0.01 eV.", "Up to 10 eV, the mean ε₂, smoothed by 0.1 eV, has peaks of 16 at 3.9 eV and 8.7 at 6.8 eV.", "Sunlight (AM1.5G) offers 4.0 mA/cm² above the band gap of 2.70 eV, of which a film 500 nm thick on a mirror, with no reflection at its front, absorbs 3.4 by direct transitions. With only the radiative loss of a perfect absorber with that gap, a film's efficiency would be 7.5%.", "Spin–orbit coupling, which is left out, narrows the least direct gap by 0.17 eV, and may move the onsets by as much. The Abbe number would be lower, with the edge so near to blue light.", "The remaining notes are on the crystal's structure and ground state.", "The ground state's band edges weren't searched for again with spin–orbit coupling, so its gap with that may be too wide."]}, "run_times": {"this_property": ["HSE06 single point with band energies (28 atoms, 18 k-points, bands at 7 k-points): 50 s on 32 vCPUs (AMD EPYC).", "r²SCAN+rVV10 single point with independent-particle optics (28 atoms, 36 k-points, 18-point k-mesh for the optics, 303 bands, k·p interpolation between the k-points): 2.6 min on 4 vCPUs (AMD EPYC).", "r²SCAN+rVV10 single point with independent-particle optics (28 atoms, 36 k-points, 1 k-point for the optics, 50 empty bands): 23 s on 16 vCPUs (AMD EPYC).", "Together these used 43 vCPU-minutes."]}}